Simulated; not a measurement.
{"material": "amorphous Y₀.₈Zr₀.₂O₁.₆ on GaSb", "family": "amorphous insulators on silicon, germanium and other cubic channels", "design": {"channel": "GaSb", "host": "Y", "guest": "Zr", "share": 0.2, "nitrogen": 0}, "what": "one cell of amorphous Y₀.₈Zr₀.₂O₁.₆", "formula": "Y32Zr8O64", "method": "Quenched from the melt with the learned potential PET-MAD, which also gave the vibrations, and relaxed with its cell in r²SCAN (our DFT code). The gap with vibrations is from one snapshot, so its difference from the gap at rest is noisy. A gap is at Γ. It passes over one filled level for every 20 anions, and up to as many empty ones that are spread over fewer than ten atoms. The optical permittivity is from r²SCAN in VASP.", "check_against_measurements": {"summary": "This method failed its check, against internal photoemission from one group on 12 channels and photoemission from seven groups on silicon. Between channels, a change in the insulator's conduction edge over the channel's valence edge was 0.68 eV off (root mean square), where 0.5 was allowed and predicting no change gives 0.70. A change of insulator was 0.69 eV off for electrons, against 0.64, and 0.87 for holes, against 0.92. Without silica, both were about twice as far off as predicting no change. Against internal photoemission, the conduction edges of insulators other than silica lay 0.5 eV too low on silicon, on average, and 0.5 eV too high on germanium. Barriers for holes were 0.7 eV too high on average, and Al₂O₃'s and HfO₂'s on silicon 0.9 to 2.3 eV too high. Nine of the alloy channels weren't compared, SiGe among them. The channel's gap, which the barrier for electrons subtracts, is unchecked, as are the density, the permittivity and the bonds.", "properties": {}}, "caveats": ["By our own rule, a cell is partly crystallised if its cations' strongest Bragg peak is over half a perfect crystal's. Glassy ones have 0.15 to 0.4 of it, and some lie between.", "The hybrid's gaps of these glasses can miss those of real films by about 2 eV either way. Silica's is 9.9 eV against a measured 8.9 (Afanas'ev and Stesmans, 2000)."], "quench_ps": 13.8, "partly_crystallised": false, "density_g_cm3": 4.992, "optical_permittivity_zz": 3.889, "gap_ev": {"r2scan": 4.195, "hse06": 5.208, "dielectric_dependent_pbe0": 6.013, "dielectric_dependent_pbe0_with_vibrations": 5.422}, "cations": {"Y": {"anions_around": 6.281, "median_bond_angstrom": 2.279}, "Zr": {"anions_around": 5.75, "median_bond_angstrom": 2.1}}, "largest_force_left_ev_angstrom": 0.092, "structure_from_learned_potential": {"lattice_angstrom": [[11.597, 0.0, 0.0], [0.0, 11.597, 0.0], [0.0, 0.0, 11.597]], "sites_fractional": [["O", 0.3407, 0.8243, 0.9756], ["Y", 0.6207, 0.5173, 0.4748], ["Y", 0.3186, 0.7667, 0.414], ["Y", 0.8744, 0.6008, 0.5745], ["O", 0.7319, 0.1497, 0.5745], ["O", 0.956, 0.2516, 0.641], ["O", 0.6874, 0.6162, 0.6344], ["Y", 0.0865, 0.9302, 0.3254], ["Y", 0.0426, 0.7086, 0.1348], ["Zr", 0.4557, 0.7407, 0.88], ["O", 0.3682, 0.5904, 0.8609], ["O", 0.5212, 0.3687, 0.7937], ["Y", 0.2878, 0.1919, 0.3641], ["Y", 0.8382, 0.3109, 0.4921], ["O", 0.8954, 0.6885, 0.2607], ["O", 0.5548, 0.124, 0.8969], ["O", 0.0138, 0.9973, 0.8668], ["O", 0.4009, 0.5358, 0.1095], ["Y", 0.9636, 0.6334, 0.8727], ["O", 0.2236, 0.0398, 0.0137], ["Y", 0.4845, 0.4581, 0.9597], ["Y", 0.6844, 0.1206, 0.7605], ["O", 0.5803, 0.8277, 0.9699], ["O", 0.5091, 0.1324, 0.6574], ["O", 0.9004, 0.1477, 0.4168], ["Zr", 0.5711, 0.2317, 0.5196], ["O", 0.3826, 0.294, 0.2363], ["Zr", 0.1012, 0.7878, 0.5944], ["O", 0.773, 0.2899, 0.8222], ["Y", 0.4183, 0.2106, 0.8107], ["O", 0.8003, 0.4972, 0.4184], ["O", 0.1903, 0.8945, 0.4898], ["Y", 0.8746, 0.896, 0.7675], ["O", 0.9885, 0.7168, 0.4807], ["O", 0.1246, 0.2793, 0.7741], ["O", 0.3189, 0.3302, 0.9271], ["O", 0.1032, 0.7211, 0.9561], ["Y", 0.7191, 0.7112, 0.0074], ["O", 0.7762, 0.0243, 0.8987], ["O", 0.8994, 0.9243, 0.3623], ["O", 0.9644, 0.2738, 0.9548], ["Zr", 0.9507, 0.341, 0.7963], ["Y", 0.7741, 0.2607, 0.0197], ["O", 0.4515, 0.8862, 0.4993], ["Zr", 0.8284, 0.0123, 0.5087], ["O", 0.9658, 0.7335, 0.7092], ["Y", 0.1632, 0.207, 0.9689], ["O", 0.1883, 0.162, 0.5325], ["O", 0.2002, 0.8699, 0.7184], ["Y", 0.6106, 0.006, 0.0308], ["O", 0.667, 0.161, 0.1386], ["O", 0.768, 0.9157, 0.1382], ["Y", 0.5121, 0.9757, 0.3416], ["O", 0.6285, 0.3841, 0.0568], ["O", 0.6944, 0.9809, 0.3781], ["O", 0.8653, 0.7997, 0.9298], ["O", 0.2635, 0.4431, 0.6421], ["O", 0.4583, 0.1387, 0.4196], ["O", 0.2075, 0.6553, 0.5343], ["Y", 0.7789, 0.5254, 0.2299], ["O", 0.8745, 0.4977, 0.7482], ["O", 0.1562, 0.7616, 0.2872], ["O", 0.7317, 0.9236, 0.6448], ["O", 0.9012, 0.1165, 0.1077], ["O", 0.1528, 0.313, 0.1189], ["Y", 0.5653, 0.3065, 0.2213], ["Y", 0.4894, 0.6374, 0.2305], ["Y", 0.2696, 0.4381, 0.205], ["Y", 0.1751, 0.8897, 0.9034], ["O", 0.0601, 0.4715, 0.89], ["O", 0.3213, 0.5817, 0.3369], ["Y", 0.7958, 0.1094, 0.2619], ["Zr", 0.7779, 0.8089, 0.2946], ["O", 0.471, 0.3825, 0.4909], ["Y", 0.2367, 0.4642, 0.8242], ["O", 0.6893, 0.7371, 0.4238], ["Y", 0.3216, 0.9375, 0.1359], ["O", 0.2212, 0.3916, 0.408], ["O", 0.479, 0.0199, 0.1613], ["O", 0.6716, 0.6905, 0.1853], ["Y", 0.127, 0.3362, 0.5692], ["Zr", 0.3439, 0.5016, 0.4989], ["O", 0.882, 0.5811, 0.0435], ["Y", 0.0026, 0.4161, 0.0826], ["O", 0.8483, 0.3587, 0.172], ["O", 0.9999, 0.4639, 0.5147], ["O", 0.275, 0.0857, 0.7692], ["O", 0.4234, 0.8141, 0.2651], ["O", 0.9712, 0.965, 0.61], ["O", 0.4649, 0.6345, 0.5061], ["Y", 0.3591, 0.9643, 0.648], ["O", 0.6795, 0.3715, 0.5878], ["O", 0.6052, 0.6025, 0.8967], ["O", 0.4667, 0.8276, 0.7314], ["Y", 0.6785, 0.4607, 0.7583], ["Y", 0.1007, 0.095, 0.6873], ["Y", 0.5941, 0.7817, 0.5851], ["O", 0.0934, 0.5343, 0.2035], ["O", 0.6762, 0.2512, 0.3734], ["O", 0.5951, 0.4893, 0.288], ["Zr", 0.9092, 0.9709, 0.0269], ["O", 0.0331, 0.8997, 0.1277], ["O", 0.2407, 0.03, 0.284], ["Y", 0.0903, 0.587, 0.3866]]}, "structure_after_r2scan": {"lattice_angstrom": [[11.712, -1.041, -0.04], [-1.041, 11.261, -0.208], [-0.04, -0.208, 11.699]], "sites_fractional": [["O", 0.362, 0.875, 0.9793], ["Y", 0.6105, 0.5216, 0.4595], ["Y", 0.3139, 0.762, 0.3875], ["Y", 0.8823, 0.5918, 0.5928], ["O", 0.7017, 0.1404, 0.5454], ["O", 0.9616, 0.2288, 0.6564], ["O", 0.7434, 0.6806, 0.6481], ["Y", 0.1062, 0.9585, 0.405], ["Y", 0.0527, 0.73, 0.1505], ["Zr", 0.4198, 0.7708, 0.859], ["O", 0.3711, 0.59, 0.8631], ["O", 0.5509, 0.3324, 0.8563], ["Y", 0.3015, 0.2113, 0.3872], ["Y", 0.7978, 0.3192, 0.4535], ["O", 0.9012, 0.6889, 0.2704], ["O", 0.5691, 0.0956, 0.9132], ["O", 0.0453, 0.0044, 0.8746], ["O", 0.4147, 0.5502, 0.119], ["Y", 0.9709, 0.639, 0.885], ["O", 0.2715, 0.0704, 0.0072], ["Y", 0.4796, 0.4704, 0.967], ["Y", 0.6683, 0.0677, 0.7377], ["O", 0.5637, 0.809, 0.9567], ["O", 0.5025, 0.1369, 0.6841], ["O", 0.9099, 0.1854, 0.4071], ["Zr", 0.5469, 0.229, 0.5378], ["O", 0.3669, 0.2981, 0.2312], ["Zr", 0.15, 0.7424, 0.6155], ["O", 0.7534, 0.2634, 0.7814], ["Y", 0.4114, 0.1718, 0.8579], ["O", 0.7955, 0.517, 0.4125], ["O", 0.2211, 0.8806, 0.5232], ["Y", 0.8587, 0.8579, 0.7218], ["O", 0.0249, 0.695, 0.4919], ["O", 0.0916, 0.2568, 0.8381], ["O", 0.3243, 0.3204, 0.9162], ["O", 0.1089, 0.7601, 0.9776], ["Y", 0.7074, 0.7272, 0.9842], ["O", 0.8002, 0.9999, 0.8486], ["O", 0.9207, 0.9283, 0.3764], ["O", 0.8832, 0.3037, 0.9666], ["Zr", 0.9313, 0.3285, 0.8022], ["Y", 0.6939, 0.2656, 0.9666], ["O", 0.4618, 0.8671, 0.4905], ["Zr", 0.8351, 0.0294, 0.4899], ["O", 0.0036, 0.7299, 0.7154], ["Y", 0.1469, 0.1916, 0.0021], ["O", 0.1556, 0.1376, 0.5132], ["O", 0.2704, 0.8046, 0.7482], ["Y", 0.5785, 0.9847, 0.0572], ["O", 0.6878, 0.1651, 0.1246], ["O", 0.7546, 0.9308, 0.0947], ["Y", 0.5447, 0.9963, 0.3574], ["O", 0.6314, 0.3997, 0.0774], ["O", 0.7321, 0.988, 0.3303], ["O", 0.8671, 0.7925, 0.9013], ["O", 0.2204, 0.4055, 0.6401], ["O", 0.4247, 0.0959, 0.4631], ["O", 0.2426, 0.6353, 0.5384], ["Y", 0.7603, 0.5247, 0.2041], ["O", 0.8698, 0.4905, 0.7563], ["O", 0.1868, 0.8273, 0.2739], ["O", 0.7314, 0.9295, 0.6111], ["O", 0.968, 0.1225, 0.0834], ["O", 0.154, 0.3563, 0.0932], ["Y", 0.5441, 0.2827, 0.2136], ["Y", 0.5211, 0.6632, 0.2464], ["Y", 0.2751, 0.4515, 0.2198], ["Y", 0.2006, 0.9134, 0.889], ["O", 0.0572, 0.4797, 0.8841], ["O", 0.3728, 0.5869, 0.3624], ["Y", 0.8435, 0.1568, 0.214], ["Zr", 0.8214, 0.8402, 0.2439], ["O", 0.4406, 0.3512, 0.4962], ["Y", 0.2229, 0.4344, 0.8277], ["O", 0.6282, 0.7119, 0.409], ["Y", 0.3062, 0.9674, 0.1631], ["O", 0.2169, 0.3788, 0.4004], ["O", 0.4773, 0.0692, 0.1977], ["O", 0.6964, 0.6971, 0.1667], ["Y", 0.0747, 0.303, 0.5152], ["Zr", 0.3329, 0.4929, 0.5221], ["O", 0.9025, 0.5798, 0.0552], ["Y", 0.9986, 0.4265, 0.0819], ["O", 0.8788, 0.3727, 0.2391], ["O", 0.9652, 0.4381, 0.5109], ["O", 0.2665, 0.0576, 0.7529], ["O", 0.4436, 0.8377, 0.2539], ["O", 0.9631, 0.9772, 0.601], ["O", 0.4842, 0.5833, 0.5888], ["Y", 0.3799, 0.9671, 0.628], ["O", 0.6706, 0.3879, 0.5782], ["O", 0.6333, 0.5749, 0.8857], ["O", 0.5073, 0.875, 0.7299], ["Y", 0.6769, 0.4487, 0.7579], ["Y", 0.0927, 0.1081, 0.7043], ["Y", 0.5866, 0.7705, 0.5819], ["O", 0.1076, 0.5599, 0.2166], ["O", 0.623, 0.2392, 0.373], ["O", 0.5878, 0.4817, 0.283], ["Zr", 0.9039, 0.9728, 0.9851], ["O", 0.951, 0.877, 0.1327], ["O", 0.2093, 0.0657, 0.2808], ["Y", 0.99, 0.5531, 0.3594]]}, "run_times": ["r²SCAN and HSE06 on the channel's crystal in our DFT code (8 atoms): 64 s on 16 vCPUs (AMD EPYC).", "melt, quench and vibrations of the glass with PET-MAD, 6 runs (104 atoms): 812 to 2,100 s each on 4 vCPUs (AMD EPYC, Intel Xeon).", "r²SCAN relaxation of the glass in our DFT code, 6 runs (104 atoms): 89 to 534 s each on 16 vCPUs (AMD EPYC).", "levels of the glass in our DFT code, once with HSE06 and twice with dielectric-dependent PBE0, 6 runs (104 atoms): 220 to 393 s each on 16 vCPUs (AMD EPYC).", "melt and quench of the insulator on the channel with PET-MAD, 10 runs (243 atoms): 557 to 1,540 s each on 16 vCPUs (AMD EPYC, Intel Xeon).", "r²SCAN relaxation of the stack in our DFT code, 10 runs (243 atoms): 307 to 1,612 s each on 16 vCPUs (AMD EPYC, Intel Xeon)."]}